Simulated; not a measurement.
{"formula": "Zr6MnFe", "space_group": "Amm2", "property": "orbital make-up of the electronic states", "method": {"name": "r²SCAN, with Löwdin's projections of the states", "program": "our DFT code", "known_error": "In our tests on 61 crystals, our DFT code and VASP agreed within 0.05 eV on a centre and 1 point on a share nine times in ten, but another choice of orbitals often changes a share by 10 to 60% of itself, and typically moves a centre by 0.1 eV, or by 0.3 for an early metal's d and 0.7 for a metal's p."}, "notes": ["Our DFT code projects the states on free atoms' orbitals, made orthogonal by Löwdin's method, and our own script averages over energy, so counts and shares are approximate.", "A shell's centre is the mean energy of the middle 80% of its filled states, over all its element's atoms, and its marks are the means around their 10% and 90% points. Its count includes its share of the bonds, so a formally empty shell has one too.", "Energies are from the Fermi level, and states are counted down to −12 eV, or −17 for Zr 4d. A shell may have gaps between its marks, so its centre is a mean and needn't be a level. Weight in a distant band can pull a mark far out, and the centre too.", "Densities of states are of both spins, and are converged to about 5%, except beside narrow peaks and in dips. Those at the Fermi level are averaged over about 0.1 eV, so beside a steep edge they take in its tail.", "The rest of the states lies in shells that aren't named, such as most elements' outer s, or in no orbital, as between the atoms. Most metals' empty p shells aren't projected on, so their neighbours' counts and shares take in part of that weight.", "The remaining notes are on the crystal's structure and ground state.", "r²SCAN puts the magnetic metals Cr, Fe and Co too low in energy beside many of their compounds, so one that has been made can seem unstable, most of all where that element is among its competing phases.", "r²SCAN can give a metal moments that are too large, or that the real one lacks, and can choose the wrong order."], "caution": "The crystal's structure or ground state is in some doubt; see the notes after the results.", "values": {"filled_shells": {"Zr 4d": {"electrons_per_atom": 3.1, "centre_eV": -1.5, "lower_mark_eV": -3.1, "upper_mark_eV": -0.3}, "Mn 3d": {"electrons_per_atom": 5.6, "centre_eV": -2.72, "lower_mark_eV": -3.5, "upper_mark_eV": -0.9}, "Fe 3d": {"electrons_per_atom": 6.8, "centre_eV": -1.95, "lower_mark_eV": -3.0, "upper_mark_eV": -0.6}}, "states_at_the_fermi_level_per_eV_per_atom": 0.93, "mean_states_per_eV_per_atom_in_ranges_from_the_fermi_level": {"−1.5 to 0 eV": 1.24, "−0.3 to 0 eV": 1.05, "0 to 0.3 eV": 0.93, "0 to 1.5 eV": 1.14}, "shares_at_the_fermi_level_percent": {"Zr 4d": 69, "Fe 3d": 8, "Mn 3d": 7, "the rest": 16}, "states_at_the_fermi_level_per_eV_per_atom_of_its_element": {"Zr 4d": 0.85, "Mn 3d": 0.55, "Fe 3d": 0.6}}, "structure": {"cell": {"a": 9.088, "b": 3.274, "c": 11.122}, "sites": [["Zr", "2a", 0, 0, 0], ["Zr", "2b", 0.5, 0, 0.1209], ["Zr", "4c", 0.2088, 0, 0.6853], ["Zr", "4c", 0.3079, 0, 0.4139], ["Mn", "2a", 0, 0, 0.2923], ["Fe", "2b", 0.5, 0, 0.8175]], "relaxed_in": "r²SCAN", "starting_structure": "a calculated one from the Open Quantum Materials Database"}, "ground_state": {"method": "r²SCAN", "program": "our DFT code", "energy_above_hull_meV_per_atom": 89, "magnetic_order": "ferromagnetic", "kind_of_order_is_decided_in_this_method": false}, "notes_on_the_results": {"notes": ["Within 1.5 eV of the Fermi level the density of states, per eV and atom and averaged over about 0.1 eV, is highest (1.77) at −0.75 eV. Within 1.5 eV of the Fermi level it is lowest (0.85) at +0.80 eV.", "The remaining notes are on the crystal's structure and ground state.", "The magnetic order is undecided, since the lowest states are too close to rank with confidence."]}, "run_times": {"this_property": ["Our DFT code, r²SCAN single point with density of states (8 atoms, 484 k-points, 3,528-point k-mesh for the density of states, spin-polarised): 2.8 min on 16 vCPUs (AMD EPYC)."]}}